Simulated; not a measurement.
{"formula": "RbLaBe2F8", "space_group": "R-3", "property": "orbital make-up of the electronic states", "method": {"name": "r²SCAN, with Löwdin's projections of the states", "program": "our DFT code", "known_error": "In our tests on 61 crystals, our DFT code and VASP agreed within 0.05 eV on a centre and 1 point on a share nine times in ten, but another choice of orbitals often changes a share by 10 to 60% of itself, and typically moves a centre by 0.1 eV, or by 0.3 for an early metal's d and 0.7 for a metal's p."}, "notes": ["Our DFT code projects the states on free atoms' orbitals, made orthogonal by Löwdin's method, and our own script averages over energy, so counts and shares are approximate.", "A shell's centre is the mean energy of the middle 80% of its filled states, over all its element's atoms, and its marks are the means around their 10% and 90% points. Its count includes its share of the bonds, so a formally empty shell has one too.", "What a shell has below the lowest energy that is counted, as in the 2s bands of N, O and F, is left out, so its count can be short.", "Energies are from the valence-band top, and states are counted down to −12 eV, or −17 for Rb 4p. A shell may have gaps between its marks, so its centre is a mean and needn't be a level. Weight in a distant band can pull a mark far out, and the centre too.", "The shares of the highest filled and the lowest empty state are means over any states that are degenerate with them. Those within 0.3 eV can differ, since a flatter band nearby can outweigh that state.", "The rest of the states lies in shells that aren't named, such as most elements' outer s, or in no orbital, as between the atoms. Most metals' empty p shells aren't projected on, so their neighbours' counts and shares take in part of that weight.", "The d shell of La is wide enough to take in part of the neighbours' states, so its weight in the filled states can be too high.", "The f shell of La is empty in the free atom, so its count is mixed in from other states, and its weight in the filled states depends much on the projection.", "r²SCAN puts the empty f levels of La too low, so their share of the lowest empty states can be too high.", "These states are calculated without spin–orbit coupling, which would split Rb 4p.", "The remaining notes are on the crystal's structure and ground state.", "The gap of a halide in r²SCAN is typically 25 to 35% too narrow, by our tests."], "caution": "The crystal's structure or ground state is in some doubt; see the notes after the results.", "values": {"filled_shells": {"Rb 4p": {"electrons_per_atom": 5.9, "centre_eV": -6.43, "lower_mark_eV": -6.5, "upper_mark_eV": -6.0}, "La 5d": {"electrons_per_atom": 0.8, "centre_eV": -3.14, "lower_mark_eV": -4.3, "upper_mark_eV": -1.7}, "La 4f": {"electrons_per_atom": 0.2, "centre_eV": -2.28, "lower_mark_eV": -3.6, "upper_mark_eV": -1.3}, "F 2p": {"electrons_per_atom": 5.6, "centre_eV": -2.1, "lower_mark_eV": -3.9, "upper_mark_eV": -0.4}}, "shares_within_0.3_eV_of_the_valence_band_top_percent": {"F 2p": 97, "the rest": 2}, "shares_within_0.3_eV_of_the_conduction_band_bottom_percent": {"La 4f": 99, "F 2p": 1}, "shares_of_the_highest_filled_state_percent": {"F 2p": 97, "the rest": 3}, "shares_of_the_lowest_empty_state_percent": {"La 4f": 100}}, "structure": {"cell": {"a": 5.149, "c": 22.693}, "sites": [["Rb", "3a", 0, 0, 0], ["La", "3b", 0, 0, 0.5], ["Be", "6c", 0, 0, 0.2542], ["F", "6c", 0, 0, 0.3192], ["F", "18f", 0.0174, 0.2899, 0.7735]], "relaxed_in": "r²SCAN", "starting_structure": "a calculated one from the Alexandria database"}, "ground_state": {"method": "r²SCAN", "program": "our DFT code", "energy_above_hull_meV_per_atom": 69, "magnetic_order": "none"}, "notes_on_the_results": {"notes": ["The highest energy at which Rb 4p holds most of the states is −6.29 eV, and the next band begins 1.80 eV above that.", "The remaining notes are on the crystal's structure and ground state.", "Started from a learned potential's guess instead, DFT relaxes the crystal into another form, with space group R-3 and 14.30 Å³ per atom, which is 29 meV per atom lower, and which the energy above the hull doesn't count."]}, "run_times": {"this_property": ["Our DFT code, r²SCAN single point with density of states (12 atoms, 6×6×6 k-mesh, 13×13×13 k-mesh for the density of states): 11 s on 16 vCPUs (AMD EPYC)."]}}